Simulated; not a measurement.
{"formula": "La3InO6", "space_group": "Cmc2_1", "property": "electronic permittivity and Born charges", "method": {"name": "HSE06 perturbation theory, with the ions held, on the structure from r²SCAN", "program": "dft", "known_error": "In our tests of HSE06 on 19 crystals without moments, the electronic permittivity was typically 2% from the measured one, and at worst 35% too low."}, "notes": ["Those differ slightly, which adds to the error of any difference between the runs, and can by itself fail a check.", "The indices and the reflectance, at normal incidence, hold well below the gap and above the vibrations, and the polarisability is by Clausius and Mossotti's relation. A single permittivity is a mean over directions, and the single index and the reflectance follow from the mean electronic permittivity. The principal indices are listed lowest first, and the birefringence is their spread.", "Tensors have x along a and y in the plane of a and b, and a Born tensor is that of the atom at its site's listed position, with a row for each direction of the field. An element's sites are numbered in the structure's order.", "The structure's stability wasn't tested in HSE06.", "The remaining notes are on the crystal's structure and ground state.", "The gap in r²SCAN is typically 20 to 30% too narrow, by our tests."], "caution": "Some of these results are doubtful; see the notes after them.", "values": {"electronic_permittivity": 3.93, "refractive_index": 1.98, "principal_refractive_indices": [1.959, 1.975, 2.015], "birefringence": 0.056, "reflectance_below_the_gap": 0.109, "electronic_polarisability_Å3_per_formula_unit": 19.4, "electronic_permittivity_tensor": [[3.84, 0, 0], [0, 3.9, 0], [0, 0, 4.06]], "born_charges_e": [{"site": "La1", "mean": 3.97, "tensor": [[3.79, 0, 0], [0, 4.06, -0.14], [0, -0.06, 4.05]]}, {"site": "La2", "mean": 4.03, "tensor": [[4.11, 0.36, 0.25], [0.27, 3.98, -0.06], [0.16, -0.11, 3.99]]}, {"site": "In", "mean": 2.84, "tensor": [[2.55, 0, 0], [0, 2.79, -0.13], [0, -0.04, 3.2]]}, {"site": "O1", "mean": -2.42, "tensor": [[-2.17, 0, 0], [0, -2.38, -0.1], [0, -0.1, -2.71]]}, {"site": "O2", "mean": -2.34, "tensor": [[-2.33, 0, 0], [0, -2.5, 0.15], [0, 0.24, -2.17]]}, {"site": "O3", "mean": -2.64, "tensor": [[-2.72, -0.07, -0.18], [-0.06, -2.34, -0.16], [-0.14, -0.17, -2.86]]}, {"site": "O4", "mean": -2.42, "tensor": [[-2.32, 0.34, 0.11], [0.37, -2.62, -0.33], [0.24, -0.35, -2.31]]}]}, "structure": {"cell": {"a": 9.466, "b": 11.902, "c": 5.842}, "sites": [["La", "4a", 0, 0.1034, 0], ["La", "8b", 0.1958, 0.3934, 0.0432], ["In", "4a", 0, 0.314, 0.5678], ["O", "4a", 0, 0.2823, 0.2256], ["O", "4a", 0, 0.4681, 0.734], ["O", "8b", 0.1594, 0.0135, 0.2732], ["O", "8b", 0.1595, 0.2365, 0.7569]], "relaxed_in": "r²SCAN", "starting_structure": "a calculated one from the Alexandria database"}, "ground_state": {"method": "r²SCAN", "program": "dft", "energy_above_hull_meV_per_atom": 29, "magnetic_order": "none"}, "notes_on_the_results": {"notes": ["The field's k-mesh was a little too coarse. So HSE06's response is corrected by two thirds of the change that r²SCAN shows from that mesh to a converged one, since HSE06's electronic permittivity changed by about that share in our tests. Uncorrected, the mean electronic permittivity is 3.88."]}, "run_times": {"this_property": ["HSE06 single point (20 atoms, 8 k-points): 16 s on 16 vCPUs (AMD EPYC).", "HSE06 DFPT permittivity and Born charges with their ground state (20 atoms, 8 k-points): 17 min on 16 vCPUs (Intel Xeon).", "r²SCAN DFPT permittivity and Born charges with their ground state (20 atoms, 8 k-points): 2.9 min on 4 vCPUs (AMD EPYC).", "r²SCAN DFPT permittivity and Born charges with their ground state (20 atoms, 32 k-points, further k-points of its own for the field's response): 21 s on 16 vCPUs (AMD EPYC).", "Together these used 4.9 vCPU-hours."]}}